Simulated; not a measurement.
{"material": "amorphous Al₀.₈Nb₀.₂O₁.₇ on 4H-SiC", "family": "amorphous insulators on GaN and silicon carbide", "design": {"channel": "4H-SiC", "host": "Al", "guest": "Nb", "share": 0.2, "nitrogen": 0}, "what": "one periodic stack of amorphous Al₀.₈Nb₀.₂O₁.₇ and 4H-SiC(0001), with two interfaces", "formula": "Al32Nb8C120H24O80Si120", "method": "Quenched from the melt with the learned potential PET-MAD, and partly relaxed in r²SCAN with the channel's inner planes held. The barriers use this stack's line-up, HSE06 edges for the channel, and dielectric-dependent PBE0 edges for the vibrating glass. The channel is two mirrored halves, whose backs are capped with hydrogen and face each other across a gap.", "check_against_measurements": {"summary": "Barriers for holes were compared with 18 photoemission values from three groups, mostly of simple oxides on GaN. A change of insulator within one group's values was 0.63 eV off, against 1.03 eV for predicting no change, but among the metal oxides alone it was hardly better than predicting no change. Barriers for electrons failed the same check (1.6 eV off, no better than no change), and oxynitrides, the interface's own dipole and the other properties are unchecked.", "properties": {"barrier for holes": {"bar": "missed, with an error in a change of 0.63 eV, where 0.5 was allowed and predicting no change gives 1.03", "least_change_taken_as_resolved": "0.65 eV"}}, "failed": {"barrier for electrons": "an error in a change of 1.63 eV, against a bar of 0.50 and 1.60 for predicting no change"}}, "known_limit": "Against 12 measured cases on GaN and SiC, ten of this method's conduction edges were within about 0.8 eV, as often high as low. MgO's was about 3 eV too low, and that of an oxide of Al and Ti 1.5 eV too high. So a change in the barrier for electrons between insulators was no better than predicting none.", "caveats": ["By our own rule, a cell is partly crystallised if its cations' strongest Bragg peak is over half a perfect crystal's. Glassy ones have 0.15 to 0.4 of it, and some lie between.", "The hybrid's gaps of these glasses can miss those of real films by about 2 eV either way. Silica's is 9.9 eV against a measured 8.9 (Afanas'ev and Stesmans, 2000), and MgO's barriers on GaN are 2.3 eV for holes and 0.1 for electrons, against a measured 1.2 and 2.8 (Supardan and colleagues, 2019)."], "against_photoemission": "This very pair wasn't compared. In the check's Al₂O₃ on 4H-SiC, the insulator's conduction edge over the channel's valence edge is 0.82 eV below one group's measured value, and the barrier for holes is 0.71 eV above one group's measured value. This design may miss by another amount.", "quench_ps": 13.8, "partly_crystallised": false, "strongest_bragg_peak_of_the_cations": 0.218, "barriers_ev": {"electrons": 0.79, "holes": 2.744}, "r2scan_gap_at_one_k_point_ev": 1.968, "largest_force_left_ev_angstrom": 0.375, "structure_from_learned_potential": {"lattice_angstrom": [[9.228, 5.328, 0.0], [-9.228, 5.328, 0.0], [0.0, 0.0, 45.067]], "sites_fractional": [["Si", 0.9996, 0.5033, 0.609], ["Si", 0.1687, 0.8334, 0.6089], ["Si", 0.9985, 0.0006, 0.6091], ["Si", 0.1683, 0.3373, 0.6077], ["Si", 0.3343, 0.6679, 0.6074], ["Si", 0.3355, 0.1706, 0.6089], ["Si", 0.5029, 0.5093, 0.6085], ["Si", 0.6669, 0.8425, 0.6076], ["Si", 0.4976, 0.0022, 0.6067], ["Si", 0.6681, 0.3383, 0.6091], ["Si", 0.8354, 0.671, 0.6079], ["Si", 0.831, 0.1694, 0.6082], ["C", 0.1667, 0.6668, 0.5943], ["C", 0.3319, 0.0017, 0.5943], ["C", 0.1662, 0.1683, 0.5952], ["C", 0.3347, 0.5028, 0.5937], ["C", 0.4989, 0.8359, 0.5934], ["C", 0.5018, 0.3398, 0.5952], ["C", 0.6691, 0.6743, 0.5945], ["C", 0.8341, 0.0048, 0.5942], ["C", 0.6648, 0.1692, 0.594], ["C", 0.8343, 0.5035, 0.5942], ["C", 0.0034, 0.8363, 0.5945], ["C", 0.9991, 0.3358, 0.5951], ["Si", 0.1661, 0.6664, 0.5524], ["Si", 0.3326, 0.0001, 0.5523], ["Si", 0.1664, 0.1666, 0.5528], ["Si", 0.3336, 0.5003, 0.5521], ["Si", 0.4998, 0.8335, 0.5518], ["Si", 0.5005, 0.3347, 0.5528], ["Si", 0.667, 0.6679, 0.5524], ["Si", 0.8335, 0.0007, 0.5523], ["Si", 0.6662, 0.1671, 0.5522], ["Si", 0.8335, 0.5006, 0.5525], ["Si", 0.0009, 0.8338, 0.5526], ["Si", 0.9996, 0.3337, 0.5526], ["C", 0.1667, 0.5, 0.5384], ["C", 0.3333, 0.8333, 0.5384], ["C", 0.1667, 1.0, 0.5384], ["C", 0.3333, 0.3333, 0.5384], ["C", 0.5, 0.6667, 0.5384], ["C", 0.5, 0.1667, 0.5384], ["C", 0.6667, 0.5, 0.5384], ["C", 0.8333, 0.8333, 0.5384], ["C", 0.6667, 1.0, 0.5384], ["C", 0.8333, 0.3333, 0.5384], ["C", 0.0, 0.6667, 0.5384], ["C", 0.0, 0.1667, 0.5384], ["Si", 0.1667, 0.5, 0.4963], ["Si", 0.3333, 0.8333, 0.4963], ["Si", 0.1667, 1.0, 0.4963], ["Si", 0.3333, 0.3333, 0.4963], ["Si", 0.5, 0.6667, 0.4963], ["Si", 0.5, 0.1667, 0.4963], ["Si", 0.6667, 0.5, 0.4963], ["Si", 0.8333, 0.8333, 0.4963], ["Si", 0.6667, 1.0, 0.4963], ["Si", 0.8333, 0.3333, 0.4963], ["Si", 0.0, 0.6667, 0.4963], ["Si", 0.0, 0.1667, 0.4963], ["C", 0.1667, 0.6667, 0.4823], ["C", 0.3333, 0.0, 0.4823], ["C", 0.1667, 0.1667, 0.4823], ["C", 0.3333, 0.5, 0.4823], ["C", 0.5, 0.8333, 0.4823], ["C", 0.5, 0.3333, 0.4823], ["C", 0.6667, 0.6667, 0.4823], ["C", 0.8333, 0.0, 0.4823], ["C", 0.6667, 0.1667, 0.4823], ["C", 0.8333, 0.5, 0.4823], ["C", 0.0, 0.8333, 0.4823], ["C", 0.0, 0.3333, 0.4823], ["Si", 0.1667, 0.6667, 0.4405], ["Si", 0.3333, 0.0, 0.4405], ["Si", 0.1667, 0.1667, 0.4405], ["Si", 0.3333, 0.5, 0.4405], ["Si", 0.5, 0.8333, 0.4405], ["Si", 0.5, 0.3333, 0.4405], ["Si", 0.6667, 0.6667, 0.4405], ["Si", 0.8333, 0.0, 0.4405], ["Si", 0.6667, 0.1667, 0.4405], ["Si", 0.8333, 0.5, 0.4405], ["Si", 0.0, 0.8333, 0.4405], ["Si", 0.0, 0.3333, 0.4405], ["C", 1.0, 0.5, 0.4266], ["C", 0.1667, 0.8333, 0.4266], ["C", 0.0, 0.0, 0.4266], ["C", 0.1667, 0.3333, 0.4266], ["C", 0.3333, 0.6667, 0.4266], ["C", 0.3333, 0.1667, 0.4266], ["C", 0.5, 0.5, 0.4266], ["C", 0.6667, 0.8333, 0.4266], ["C", 0.5, 1.0, 0.4266], ["C", 0.6667, 0.3333, 0.4266], ["C", 0.8333, 0.6667, 0.4266], ["C", 0.8333, 0.1667, 0.4266], ["Si", 1.0, 0.5, 0.3846], ["Si", 0.1667, 0.8333, 0.3846], ["Si", 0.0, 0.0, 0.3846], ["Si", 0.1667, 0.3333, 0.3846], ["Si", 0.3333, 0.6667, 0.3846], ["Si", 0.3333, 0.1667, 0.3846], ["Si", 0.5, 0.5, 0.3846], ["Si", 0.6667, 0.8333, 0.3846], ["Si", 0.5, 1.0, 0.3846], ["Si", 0.6667, 0.3333, 0.3846], ["Si", 0.8333, 0.6667, 0.3846], ["Si", 0.8333, 0.1667, 0.3846], ["C", 0.1667, 0.6667, 0.3706], ["C", 0.3333, 0.0, 0.3706], ["C", 0.1667, 0.1667, 0.3706], ["C", 0.3333, 0.5, 0.3706], ["C", 0.5, 0.8333, 0.3706], ["C", 0.5, 0.3333, 0.3706], ["C", 0.6667, 0.6667, 0.3706], ["C", 0.8333, 0.0, 0.3706], ["C", 0.6667, 0.1667, 0.3706], ["C", 0.8333, 0.5, 0.3706], ["C", 0.0, 0.8333, 0.3706], ["C", 0.0, 0.3333, 0.3706], ["H", 0.1667, 0.6667, 0.3469], ["H", 0.3333, 0.0, 0.3469], ["H", 0.1667, 0.1667, 0.3469], ["H", 0.3333, 0.5, 0.3469], ["H", 0.5, 0.8333, 0.3469], ["H", 0.5, 0.3333, 0.3469], ["H", 0.6667, 0.6667, 0.3469], ["H", 0.8333, 0.0, 0.3469], ["H", 0.6667, 0.1667, 0.3469], ["H", 0.8333, 0.5, 0.3469], ["H", 0.0, 0.8333, 0.3469], ["H", 0.0, 0.3333, 0.3469], ["Si", 0.005, 0.5107, 0.9978], ["Si", 0.1659, 0.8406, 0.0017], ["Si", 0.0029, 0.0064, 0.0011], ["Si", 0.1681, 0.338, 0.0031], ["Si", 0.3308, 0.6762, 0.0027], ["Si", 0.3376, 0.1743, 0.9983], ["Si", 0.4966, 0.4995, 0.9999], ["Si", 0.6577, 0.831, 0.9996], ["Si", 0.5054, 0.0045, 1.0], ["Si", 0.6686, 0.3373, 0.9991], ["Si", 0.8354, 0.6764, 0.9984], ["Si", 0.8368, 0.1697, 0.9989], ["C", 0.1641, 0.6729, 0.0154], ["C", 0.3373, 0.0065, 0.0127], ["C", 0.1702, 0.1705, 0.0147], ["C", 0.3341, 0.5071, 0.0144], ["C", 0.4998, 0.8386, 0.0156], ["C", 0.5022, 0.3362, 0.014], ["C", 0.6647, 0.6677, 0.013], ["C", 0.8313, 0.0005, 0.0128], ["C", 0.6716, 0.1717, 0.0132], ["C", 0.8351, 0.5061, 0.0119], ["C", 0.0002, 0.8399, 0.0149], ["C", 0.9994, 0.3386, 0.0133], ["Si", 0.1656, 0.6674, 0.0565], ["Si", 0.3344, 0.0015, 0.0554], ["Si", 0.1677, 0.1668, 0.0562], ["Si", 0.3339, 0.5013, 0.0562], ["Si", 0.5002, 0.8345, 0.0566], ["Si", 0.5005, 0.3337, 0.0557], ["Si", 0.6664, 0.6666, 0.0553], ["Si", 0.8326, 0.9998, 0.0555], ["Si", 0.6679, 0.1677, 0.0555], ["Si", 0.8337, 0.5012, 0.0548], ["Si", 0.9997, 0.8342, 0.0562], ["Si", 0.9991, 0.3344, 0.0556], ["C", 0.1667, 0.5, 0.0697], ["C", 0.3333, 0.8333, 0.0697], ["C", 0.1667, 1.0, 0.0697], ["C", 0.3333, 0.3333, 0.0697], ["C", 0.5, 0.6667, 0.0697], ["C", 0.5, 0.1667, 0.0697], ["C", 0.6667, 0.5, 0.0697], ["C", 0.8333, 0.8333, 0.0697], ["C", 0.6667, 1.0, 0.0697], ["C", 0.8333, 0.3333, 0.0697], ["C", 0.0, 0.6667, 0.0697], ["C", 0.0, 0.1667, 0.0697], ["Si", 0.1667, 0.5, 0.1117], ["Si", 0.3333, 0.8333, 0.1117], ["Si", 0.1667, 1.0, 0.1117], ["Si", 0.3333, 0.3333, 0.1117], ["Si", 0.5, 0.6667, 0.1117], ["Si", 0.5, 0.1667, 0.1117], ["Si", 0.6667, 0.5, 0.1117], ["Si", 0.8333, 0.8333, 0.1117], ["Si", 0.6667, 1.0, 0.1117], ["Si", 0.8333, 0.3333, 0.1117], ["Si", 0.0, 0.6667, 0.1117], ["Si", 0.0, 0.1667, 0.1117], ["C", 0.1667, 0.6667, 0.1257], ["C", 0.3333, 0.0, 0.1257], ["C", 0.1667, 0.1667, 0.1257], ["C", 0.3333, 0.5, 0.1257], ["C", 0.5, 0.8333, 0.1257], ["C", 0.5, 0.3333, 0.1257], ["C", 0.6667, 0.6667, 0.1257], ["C", 0.8333, 0.0, 0.1257], ["C", 0.6667, 0.1667, 0.1257], ["C", 0.8333, 0.5, 0.1257], ["C", 0.0, 0.8333, 0.1257], ["C", 0.0, 0.3333, 0.1257], ["Si", 0.1667, 0.6667, 0.1676], ["Si", 0.3333, 0.0, 0.1676], ["Si", 0.1667, 0.1667, 0.1676], ["Si", 0.3333, 0.5, 0.1676], ["Si", 0.5, 0.8333, 0.1676], ["Si", 0.5, 0.3333, 0.1676], ["Si", 0.6667, 0.6667, 0.1676], ["Si", 0.8333, 0.0, 0.1676], ["Si", 0.6667, 0.1667, 0.1676], ["Si", 0.8333, 0.5, 0.1676], ["Si", 0.0, 0.8333, 0.1676], ["Si", 0.0, 0.3333, 0.1676], ["C", 1.0, 0.5, 0.1815], ["C", 0.1667, 0.8333, 0.1815], ["C", 0.0, 0.0, 0.1815], ["C", 0.1667, 0.3333, 0.1815], ["C", 0.3333, 0.6667, 0.1815], ["C", 0.3333, 0.1667, 0.1815], ["C", 0.5, 0.5, 0.1815], ["C", 0.6667, 0.8333, 0.1815], ["C", 0.5, 1.0, 0.1815], ["C", 0.6667, 0.3333, 0.1815], ["C", 0.8333, 0.6667, 0.1815], ["C", 0.8333, 0.1667, 0.1815], ["Si", 1.0, 0.5, 0.2235], ["Si", 0.1667, 0.8333, 0.2235], ["Si", 0.0, 0.0, 0.2235], ["Si", 0.1667, 0.3333, 0.2235], ["Si", 0.3333, 0.6667, 0.2235], ["Si", 0.3333, 0.1667, 0.2235], ["Si", 0.5, 0.5, 0.2235], ["Si", 0.6667, 0.8333, 0.2235], ["Si", 0.5, 1.0, 0.2235], ["Si", 0.6667, 0.3333, 0.2235], ["Si", 0.8333, 0.6667, 0.2235], ["Si", 0.8333, 0.1667, 0.2235], ["C", 0.1667, 0.6667, 0.2375], ["C", 0.3333, 0.0, 0.2375], ["C", 0.1667, 0.1667, 0.2375], ["C", 0.3333, 0.5, 0.2375], ["C", 0.5, 0.8333, 0.2375], ["C", 0.5, 0.3333, 0.2375], ["C", 0.6667, 0.6667, 0.2375], ["C", 0.8333, 0.0, 0.2375], ["C", 0.6667, 0.1667, 0.2375], ["C", 0.8333, 0.5, 0.2375], ["C", 0.0, 0.8333, 0.2375], ["C", 0.0, 0.3333, 0.2375], ["H", 0.1667, 0.6667, 0.2612], ["H", 0.3333, 0.0, 0.2612], ["H", 0.1667, 0.1667, 0.2612], ["H", 0.3333, 0.5, 0.2612], ["H", 0.5, 0.8333, 0.2612], ["H", 0.5, 0.3333, 0.2612], ["H", 0.6667, 0.6667, 0.2612], ["H", 0.8333, 0.0, 0.2612], ["H", 0.6667, 0.1667, 0.2612], ["H", 0.8333, 0.5, 0.2612], ["H", 0.0, 0.8333, 0.2612], ["H", 0.0, 0.3333, 0.2612], ["O", 0.9436, 0.9323, 0.8507], ["O", 0.6138, 0.7485, 0.7457], ["O", 0.5204, 0.9168, 0.6942], ["Al", 0.3112, 0.8814, 0.7614], ["Al", 0.6119, 0.745, 0.7858], ["Al", 0.1827, 0.4272, 0.8913], ["O", 0.1749, 0.8847, 0.7422], ["O", 0.9087, 0.9434, 0.7396], ["Al", 0.8486, 0.6594, 0.7863], ["O", 0.9915, 0.5016, 0.646], ["O", 0.1226, 0.5608, 0.8806], ["O", 0.5536, 0.4539, 0.848], ["Al", 0.3475, 0.8254, 0.6654], ["Al", 0.9411, 0.9657, 0.8128], ["O", 0.8031, 0.2185, 0.7914], ["O", 0.3205, 0.7008, 0.9673], ["O", 0.4921, 0.9872, 0.6439], ["Al", 0.1998, 0.2756, 0.7799], ["O", 0.664, 0.6144, 0.7953], ["O", 0.3483, 0.1921, 0.9618], ["O", 0.2297, 0.7778, 0.794], ["O", 0.1177, 0.8048, 0.8565], ["O", 0.5065, 0.5403, 0.6447], ["O", 0.344, 0.5037, 0.8677], ["Al", 0.5992, 0.697, 0.6667], ["O", 0.6678, 0.033, 0.7445], ["O", 0.0293, 0.5383, 0.9622], ["Al", 0.1532, 0.6996, 0.943], ["Al", 0.3802, 0.6492, 0.8415], ["Al", 0.1561, 0.8585, 0.8175], ["O", 0.6818, 0.3419, 0.6448], ["O", 0.9808, 0.9848, 0.6448], ["O", 0.9841, 0.8291, 0.801], ["Nb", 0.5469, 0.5535, 0.8806], ["O", 0.1648, 0.3255, 0.967], ["O", 0.8515, 0.1663, 0.9614], ["Al", 0.0899, 0.4202, 0.7396], ["Al", 0.3409, 0.2002, 0.681], ["Al", 0.22, 0.7537, 0.8816], ["O", 0.1499, 0.4318, 0.7033], ["O", 0.5294, 0.0111, 0.9638], ["O", 0.0141, 0.0188, 0.9638], ["Al", 0.5792, 0.8946, 0.8688], ["Nb", 0.1053, 0.9991, 0.7282], ["Al", 0.313, 0.3971, 0.9391], ["O", 0.9537, 0.9247, 0.9121], ["O", 0.7673, 0.6517, 0.8813], ["O", 0.706, 0.3442, 0.7399], ["O", 0.8516, 0.7095, 0.9632], ["O", 0.0513, 0.7518, 0.9143], ["O", 0.463, 0.652, 0.6941], ["O", 0.895, 0.5087, 0.6942], ["O", 0.7513, 0.7722, 0.6905], ["Nb", 0.2911, 0.4768, 0.6762], ["Nb", 0.9489, 0.8131, 0.8803], ["O", 0.2135, 0.4466, 0.7691], ["O", 0.7694, 0.9138, 0.7949], ["Al", 0.9986, 0.8487, 0.9437], ["O", 0.5734, 0.6947, 0.9126], ["O", 0.2083, 0.16, 0.7528], ["O", 0.4441, 0.6837, 0.8029], ["O", 0.6594, 0.8576, 0.6449], ["Nb", 0.8371, 0.1005, 0.7682], ["Nb", 0.4665, 0.7538, 0.9336], ["O", 0.1822, 0.3572, 0.6438], ["Al", 0.0479, 0.4624, 0.8469], ["Nb", 0.5953, 0.1606, 0.7261], ["Al", 0.6545, 0.0382, 0.6661], ["Al", 0.8263, 0.3631, 0.6669], ["O", 0.9734, 0.2322, 0.7432], ["O", 0.1954, 0.5549, 0.8233], ["O", 0.0285, 0.1413, 0.7965], ["O", 0.1818, 0.8193, 0.6454], ["O", 0.5734, 0.7307, 0.8563], ["Al", 0.913, 0.8334, 0.6672], ["Nb", 0.6567, 0.1288, 0.9302], ["O", 0.3468, 0.171, 0.6442], ["O", 0.1622, 0.0923, 0.6929], ["O", 0.8701, 0.5257, 0.8007], ["O", 0.4482, 0.156, 0.704], ["O", 0.4474, 0.0713, 0.7627], ["Al", 0.0564, 0.6737, 0.6781], ["O", 0.3749, 0.3243, 0.7945], ["O", 0.717, 0.0494, 0.8543], ["O", 0.1493, 0.8415, 0.965], ["O", 0.3027, 0.5443, 0.9235], ["O", 0.6153, 0.8122, 0.9643], ["O", 0.3641, 0.7544, 0.751], ["O", 0.0441, 0.3082, 0.8641], ["O", 0.0112, 0.8039, 0.6941], ["Al", 0.775, 0.7671, 0.7289], ["O", 0.4717, 0.4734, 0.9641], ["O", 0.343, 0.6736, 0.6441], ["O", 0.8543, 0.3574, 0.845], ["O", 0.3675, 0.3705, 0.6907], ["O", 0.6568, 0.3231, 0.9624], ["Al", 0.5073, 0.3065, 0.9402], ["O", 0.5826, 0.9431, 0.9088], ["Al", 0.8711, 0.5154, 0.7327], ["Al", 0.7727, 0.3464, 0.81], ["Al", 0.0205, 0.1789, 0.945], ["O", 0.8129, 0.1683, 0.6447], ["O", 0.1454, 0.2745, 0.9159], ["Al", 0.548, 0.4383, 0.8101], ["O", 0.3028, 0.7849, 0.9175], ["O", 0.5889, 0.296, 0.8046], ["O", 0.82, 0.2162, 0.9061], ["O", 0.2255, 0.7162, 0.6922], ["O", 0.8284, 0.6497, 0.7463], ["O", 0.545, 0.1958, 0.915], ["O", 0.8371, 0.6803, 0.644], ["Al", 0.2666, 0.6279, 0.7858], ["Al", 0.4081, 0.1668, 0.7914], ["O", 0.2728, 0.0396, 0.8128], ["Al", 0.4887, 0.781, 0.7225], ["Al", 0.8509, 0.2122, 0.8672], ["O", 0.722, 0.198, 0.6913], ["O", 0.0228, 0.5295, 0.7492], ["O", 0.4574, 0.3987, 0.9123], ["O", 0.3847, 0.8047, 0.8602]]}, "structure_after_r2scan": {"lattice_angstrom": [[9.228, 5.328, 0.0], [-9.228, 5.328, 0.0], [0.0, 0.0, 45.067]], "sites_fractional": [["Si", 0.9987, 0.4989, 0.6086], ["Si", 0.1723, 0.8288, 0.6097], ["Si", 0.0002, 0.9947, 0.6101], ["Si", 0.1695, 0.3348, 0.6078], ["Si", 0.3362, 0.6624, 0.6065], ["Si", 0.3344, 0.1648, 0.6093], ["Si", 0.5007, 0.501, 0.6077], ["Si", 0.6665, 0.8356, 0.6073], ["Si", 0.4978, 0.9964, 0.6068], ["Si", 0.6671, 0.3311, 0.6094], ["Si", 0.8297, 0.6657, 0.6077], ["Si", 0.8321, 0.1646, 0.6071], ["C", 0.1672, 0.6623, 0.5944], ["C", 0.3327, 0.998, 0.5944], ["C", 0.1658, 0.1643, 0.5958], ["C", 0.3345, 0.4974, 0.5929], ["C", 0.5004, 0.8322, 0.5931], ["C", 0.5011, 0.333, 0.5953], ["C", 0.6662, 0.6685, 0.5937], ["C", 0.8354, 0.9993, 0.5947], ["C", 0.665, 0.1642, 0.5939], ["C", 0.8324, 0.4997, 0.5947], ["C", 0.003, 0.8299, 0.5955], ["C", 0.9997, 0.3323, 0.5949], ["Si", 0.1662, 0.6657, 0.5524], ["Si", 0.3328, 0.9995, 0.5525], ["Si", 0.1662, 0.1659, 0.553], ["Si", 0.3335, 0.4994, 0.5517], ["Si", 0.5002, 0.8331, 0.5517], ["Si", 0.5003, 0.3332, 0.5529], ["Si", 0.6663, 0.6671, 0.552], ["Si", 0.8338, 0.9997, 0.5524], ["Si", 0.6658, 0.1662, 0.5522], ["Si", 0.8331, 0.5, 0.5526], ["Si", 0.0012, 0.8328, 0.553], ["Si", 0.9999, 0.3333, 0.5525], ["C", 0.1667, 0.5, 0.5384], ["C", 0.3333, 0.8333, 0.5384], ["C", 0.1667, 1.0, 0.5384], ["C", 0.3333, 0.3333, 0.5384], ["C", 0.5, 0.6667, 0.5384], ["C", 0.5, 0.1667, 0.5384], ["C", 0.6667, 0.5, 0.5384], ["C", 0.8333, 0.8333, 0.5384], ["C", 0.6667, 1.0, 0.5384], ["C", 0.8333, 0.3333, 0.5384], ["C", 0.0, 0.6667, 0.5384], ["C", 0.0, 0.1667, 0.5384], ["Si", 0.1667, 0.5, 0.4963], ["Si", 0.3333, 0.8333, 0.4963], ["Si", 0.1667, 1.0, 0.4963], ["Si", 0.3333, 0.3333, 0.4963], ["Si", 0.5, 0.6667, 0.4963], ["Si", 0.5, 0.1667, 0.4963], ["Si", 0.6667, 0.5, 0.4963], ["Si", 0.8333, 0.8333, 0.4963], ["Si", 0.6667, 1.0, 0.4963], ["Si", 0.8333, 0.3333, 0.4963], ["Si", 0.0, 0.6667, 0.4963], ["Si", 0.0, 0.1667, 0.4963], ["C", 0.1667, 0.6667, 0.4823], ["C", 0.3333, 0.0, 0.4823], ["C", 0.1667, 0.1667, 0.4823], ["C", 0.3333, 0.5, 0.4823], ["C", 0.5, 0.8333, 0.4823], ["C", 0.5, 0.3333, 0.4823], ["C", 0.6667, 0.6667, 0.4823], ["C", 0.8333, 0.0, 0.4823], ["C", 0.6667, 0.1667, 0.4823], ["C", 0.8333, 0.5, 0.4823], ["C", 0.0, 0.8333, 0.4823], ["C", 0.0, 0.3333, 0.4823], ["Si", 0.1667, 0.6667, 0.4405], ["Si", 0.3333, 0.0, 0.4405], ["Si", 0.1667, 0.1667, 0.4405], ["Si", 0.3333, 0.5, 0.4405], ["Si", 0.5, 0.8333, 0.4405], ["Si", 0.5, 0.3333, 0.4405], ["Si", 0.6667, 0.6667, 0.4405], ["Si", 0.8333, 0.0, 0.4405], ["Si", 0.6667, 0.1667, 0.4405], ["Si", 0.8333, 0.5, 0.4405], ["Si", 0.0, 0.8333, 0.4405], ["Si", 0.0, 0.3333, 0.4405], ["C", 1.0, 0.5, 0.4266], ["C", 0.1667, 0.8333, 0.4266], ["C", 0.0, 0.0, 0.4266], ["C", 0.1667, 0.3333, 0.4266], ["C", 0.3333, 0.6667, 0.4266], ["C", 0.3333, 0.1667, 0.4266], ["C", 0.5, 0.5, 0.4266], ["C", 0.6667, 0.8333, 0.4266], ["C", 0.5, 1.0, 0.4266], ["C", 0.6667, 0.3333, 0.4266], ["C", 0.8333, 0.6667, 0.4266], ["C", 0.8333, 0.1667, 0.4266], ["Si", 1.0, 0.5, 0.3846], ["Si", 0.1667, 0.8333, 0.3846], ["Si", 0.0, 0.0, 0.3846], ["Si", 0.1667, 0.3333, 0.3846], ["Si", 0.3333, 0.6667, 0.3846], ["Si", 0.3333, 0.1667, 0.3846], ["Si", 0.5, 0.5, 0.3846], ["Si", 0.6667, 0.8333, 0.3846], ["Si", 0.5, 1.0, 0.3846], ["Si", 0.6667, 0.3333, 0.3846], ["Si", 0.8333, 0.6667, 0.3846], ["Si", 0.8333, 0.1667, 0.3846], ["C", 0.1667, 0.6667, 0.3706], ["C", 0.3333, 0.0, 0.3706], ["C", 0.1667, 0.1667, 0.3706], ["C", 0.3333, 0.5, 0.3706], ["C", 0.5, 0.8333, 0.3706], ["C", 0.5, 0.3333, 0.3706], ["C", 0.6667, 0.6667, 0.3706], ["C", 0.8333, 0.0, 0.3706], ["C", 0.6667, 0.1667, 0.3706], ["C", 0.8333, 0.5, 0.3706], ["C", 0.0, 0.8333, 0.3706], ["C", 0.0, 0.3333, 0.3706], ["H", 0.1667, 0.6667, 0.3469], ["H", 0.3333, 0.0, 0.3469], ["H", 0.1667, 0.1667, 0.3469], ["H", 0.3333, 0.5, 0.3469], ["H", 0.5, 0.8333, 0.3469], ["H", 0.5, 0.3333, 0.3469], ["H", 0.6667, 0.6667, 0.3469], ["H", 0.8333, 0.0, 0.3469], ["H", 0.6667, 0.1667, 0.3469], ["H", 0.8333, 0.5, 0.3469], ["H", 0.0, 0.8333, 0.3469], ["H", 0.0, 0.3333, 0.3469], ["Si", 0.0022, 0.5054, 0.9986], ["Si", 0.1651, 0.8369, 0.001], ["Si", 0.9993, 0.0012, 0.9997], ["Si", 0.1619, 0.3325, 0.0012], ["Si", 0.3283, 0.6705, 0.0026], ["Si", 0.3379, 0.175, 0.9985], ["Si", 0.4943, 0.5043, 0.9994], ["Si", 0.6576, 0.8291, 0.9985], ["Si", 0.5046, 0.0035, 0.0007], ["Si", 0.6679, 0.3392, 0.9998], ["Si", 0.8333, 0.6708, 0.9987], ["Si", 0.8327, 0.1662, 0.0001], ["C", 0.164, 0.671, 0.0152], ["C", 0.3357, 0.0054, 0.0121], ["C", 0.1675, 0.1671, 0.0136], ["C", 0.3284, 0.5016, 0.0144], ["C", 0.4985, 0.8352, 0.0148], ["C", 0.5, 0.3391, 0.0135], ["C", 0.664, 0.6672, 0.0128], ["C", 0.8297, 0.9973, 0.0128], ["C", 0.6688, 0.1711, 0.0139], ["C", 0.8347, 0.5043, 0.0129], ["C", 0.9995, 0.837, 0.0142], ["C", 0.997, 0.3348, 0.0134], ["Si", 0.1656, 0.6671, 0.0564], ["Si", 0.3338, 0.0013, 0.0554], ["Si", 0.1672, 0.1662, 0.0557], ["Si", 0.3323, 0.4999, 0.0561], ["Si", 0.5002, 0.8338, 0.0562], ["Si", 0.4999, 0.3346, 0.0555], ["Si", 0.6661, 0.6665, 0.0552], ["Si", 0.8322, 0.9985, 0.0554], ["Si", 0.6676, 0.1676, 0.0558], ["Si", 0.8338, 0.5009, 0.0552], ["Si", 0.9997, 0.8339, 0.0559], ["Si", 0.9991, 0.3338, 0.0556], ["C", 0.1667, 0.5, 0.0697], ["C", 0.3333, 0.8333, 0.0697], ["C", 0.1667, 1.0, 0.0697], ["C", 0.3333, 0.3333, 0.0697], ["C", 0.5, 0.6667, 0.0697], ["C", 0.5, 0.1667, 0.0697], ["C", 0.6667, 0.5, 0.0697], ["C", 0.8333, 0.8333, 0.0697], ["C", 0.6667, 1.0, 0.0697], ["C", 0.8333, 0.3333, 0.0697], ["C", 0.0, 0.6667, 0.0697], ["C", 0.0, 0.1667, 0.0697], ["Si", 0.1667, 0.5, 0.1117], ["Si", 0.3333, 0.8333, 0.1117], ["Si", 0.1667, 1.0, 0.1117], ["Si", 0.3333, 0.3333, 0.1117], ["Si", 0.5, 0.6667, 0.1117], ["Si", 0.5, 0.1667, 0.1117], ["Si", 0.6667, 0.5, 0.1117], ["Si", 0.8333, 0.8333, 0.1117], ["Si", 0.6667, 1.0, 0.1117], ["Si", 0.8333, 0.3333, 0.1117], ["Si", 0.0, 0.6667, 0.1117], ["Si", 0.0, 0.1667, 0.1117], ["C", 0.1667, 0.6667, 0.1257], ["C", 0.3333, 0.0, 0.1257], ["C", 0.1667, 0.1667, 0.1257], ["C", 0.3333, 0.5, 0.1257], ["C", 0.5, 0.8333, 0.1257], ["C", 0.5, 0.3333, 0.1257], ["C", 0.6667, 0.6667, 0.1257], ["C", 0.8333, 0.0, 0.1257], ["C", 0.6667, 0.1667, 0.1257], ["C", 0.8333, 0.5, 0.1257], ["C", 0.0, 0.8333, 0.1257], ["C", 0.0, 0.3333, 0.1257], ["Si", 0.1667, 0.6667, 0.1676], ["Si", 0.3333, 0.0, 0.1676], ["Si", 0.1667, 0.1667, 0.1676], ["Si", 0.3333, 0.5, 0.1676], ["Si", 0.5, 0.8333, 0.1676], ["Si", 0.5, 0.3333, 0.1676], ["Si", 0.6667, 0.6667, 0.1676], ["Si", 0.8333, 0.0, 0.1676], ["Si", 0.6667, 0.1667, 0.1676], ["Si", 0.8333, 0.5, 0.1676], ["Si", 0.0, 0.8333, 0.1676], ["Si", 0.0, 0.3333, 0.1676], ["C", 1.0, 0.5, 0.1815], ["C", 0.1667, 0.8333, 0.1815], ["C", 0.0, 0.0, 0.1815], ["C", 0.1667, 0.3333, 0.1815], ["C", 0.3333, 0.6667, 0.1815], ["C", 0.3333, 0.1667, 0.1815], ["C", 0.5, 0.5, 0.1815], ["C", 0.6667, 0.8333, 0.1815], ["C", 0.5, 1.0, 0.1815], ["C", 0.6667, 0.3333, 0.1815], ["C", 0.8333, 0.6667, 0.1815], ["C", 0.8333, 0.1667, 0.1815], ["Si", 1.0, 0.5, 0.2235], ["Si", 0.1667, 0.8333, 0.2235], ["Si", 0.0, 0.0, 0.2235], ["Si", 0.1667, 0.3333, 0.2235], ["Si", 0.3333, 0.6667, 0.2235], ["Si", 0.3333, 0.1667, 0.2235], ["Si", 0.5, 0.5, 0.2235], ["Si", 0.6667, 0.8333, 0.2235], ["Si", 0.5, 1.0, 0.2235], ["Si", 0.6667, 0.3333, 0.2235], ["Si", 0.8333, 0.6667, 0.2235], ["Si", 0.8333, 0.1667, 0.2235], ["C", 0.1667, 0.6667, 0.2375], ["C", 0.3333, 0.0, 0.2375], ["C", 0.1667, 0.1667, 0.2375], ["C", 0.3333, 0.5, 0.2375], ["C", 0.5, 0.8333, 0.2375], ["C", 0.5, 0.3333, 0.2375], ["C", 0.6667, 0.6667, 0.2375], ["C", 0.8333, 0.0, 0.2375], ["C", 0.6667, 0.1667, 0.2375], ["C", 0.8333, 0.5, 0.2375], ["C", 0.0, 0.8333, 0.2375], ["C", 0.0, 0.3333, 0.2375], ["H", 0.1667, 0.6667, 0.2612], ["H", 0.3333, 0.0, 0.2612], ["H", 0.1667, 0.1667, 0.2612], ["H", 0.3333, 0.5, 0.2612], ["H", 0.5, 0.8333, 0.2612], ["H", 0.5, 0.3333, 0.2612], ["H", 0.6667, 0.6667, 0.2612], ["H", 0.8333, 0.0, 0.2612], ["H", 0.6667, 0.1667, 0.2612], ["H", 0.8333, 0.5, 0.2612], ["H", 0.0, 0.8333, 0.2612], ["H", 0.0, 0.3333, 0.2612], ["O", 0.9645, 0.8674, 0.8486], ["O", 0.6229, 0.6708, 0.7461], ["O", 0.5025, 0.8902, 0.6948], ["Al", 0.3097, 0.8018, 0.7609], ["Al", 0.6148, 0.6603, 0.7858], ["Al", 0.1955, 0.3558, 0.8889], ["O", 0.1824, 0.8099, 0.7386], ["O", 0.9233, 0.8706, 0.7427], ["Al", 0.8442, 0.5702, 0.787], ["O", 0.9841, 0.489, 0.6455], ["O", 0.1232, 0.4777, 0.8775], ["O", 0.5699, 0.3709, 0.8503], ["Al", 0.3424, 0.8012, 0.6652], ["Al", 0.9447, 0.8866, 0.8108], ["O", 0.7901, 0.1253, 0.7884], ["O", 0.3191, 0.6819, 0.9663], ["O", 0.4938, 0.973, 0.6437], ["Al", 0.2027, 0.2012, 0.7807], ["O", 0.6612, 0.5267, 0.796], ["O", 0.3587, 0.2044, 0.9609], ["O", 0.2229, 0.6914, 0.7925], ["O", 0.1252, 0.7289, 0.8565], ["O", 0.5052, 0.5245, 0.6438], ["O", 0.354, 0.4257, 0.8658], ["Al", 0.6282, 0.6758, 0.665], ["O", 0.6634, 0.9355, 0.7402], ["O", 0.0275, 0.5245, 0.9631], ["Al", 0.1565, 0.6798, 0.9435], ["Al", 0.385, 0.5641, 0.8386], ["Al", 0.1525, 0.7741, 0.817], ["O", 0.6812, 0.3268, 0.6452], ["O", 0.9884, 0.9722, 0.646], ["O", 0.9806, 0.7417, 0.8004], ["Nb", 0.5646, 0.4909, 0.8786], ["O", 0.1517, 0.3083, 0.9651], ["O", 0.8395, 0.15, 0.9631], ["Al", 0.0822, 0.3381, 0.7385], ["Al", 0.3335, 0.1802, 0.6818], ["Al", 0.2293, 0.6699, 0.8779], ["O", 0.1441, 0.3859, 0.7028], ["O", 0.5301, 0.0127, 0.9645], ["O", 0.0032, 0.0014, 0.962], ["Al", 0.5866, 0.7924, 0.8729], ["Nb", 0.1166, 0.9333, 0.7293], ["Al", 0.3156, 0.3446, 0.9416], ["O", 0.9542, 0.8831, 0.909], ["O", 0.7778, 0.5954, 0.8823], ["O", 0.6962, 0.2621, 0.7402], ["O", 0.8476, 0.6946, 0.9633], ["O", 0.047, 0.7135, 0.9164], ["O", 0.4874, 0.6402, 0.6924], ["O", 0.8895, 0.4486, 0.6953], ["O", 0.7681, 0.7566, 0.6927], ["Nb", 0.2958, 0.474, 0.6768], ["Nb", 0.9618, 0.759, 0.8814], ["O", 0.2114, 0.3649, 0.7669], ["O", 0.7708, 0.8332, 0.7942], ["Al", 0.9947, 0.8278, 0.9436], ["O", 0.5758, 0.6676, 0.9038], ["O", 0.2353, 0.0831, 0.7569], ["O", 0.4424, 0.6015, 0.8002], ["O", 0.6641, 0.8456, 0.6457], ["Nb", 0.8327, 0.0131, 0.7653], ["Nb", 0.4535, 0.6812, 0.9337], ["O", 0.1855, 0.3591, 0.6439], ["Al", 0.0463, 0.3695, 0.8447], ["Nb", 0.5709, 0.0887, 0.7226], ["Al", 0.6512, 0.0011, 0.6641], ["Al", 0.8165, 0.3166, 0.6654], ["O", 0.9714, 0.1481, 0.7407], ["O", 0.1958, 0.4669, 0.8213], ["O", 0.0279, 0.0618, 0.7942], ["O", 0.1916, 0.8133, 0.6458], ["O", 0.5822, 0.6423, 0.85], ["Al", 0.9282, 0.8193, 0.6682], ["Nb", 0.6625, 0.0562, 0.9319], ["O", 0.3394, 0.1584, 0.6446], ["O", 0.1634, 0.0456, 0.6961], ["O", 0.8565, 0.4322, 0.8027], ["O", 0.4455, 0.1304, 0.7035], ["O", 0.445, 0.9925, 0.76], ["Al", 0.0438, 0.6121, 0.679], ["O", 0.3721, 0.2514, 0.7979], ["O", 0.7289, 0.9516, 0.8603], ["O", 0.1533, 0.8316, 0.9639], ["O", 0.3119, 0.4896, 0.9203], ["O", 0.6209, 0.8122, 0.9622], ["O", 0.3715, 0.6846, 0.7496], ["O", 0.0558, 0.2252, 0.8633], ["O", 0.0068, 0.7511, 0.6931], ["Al", 0.786, 0.6992, 0.7288], ["O", 0.4631, 0.506, 0.9631], ["O", 0.3527, 0.6655, 0.6427], ["O", 0.8526, 0.2509, 0.844], ["O", 0.3623, 0.3517, 0.6901], ["O", 0.6623, 0.3365, 0.9641], ["Al", 0.5277, 0.2621, 0.9381], ["O", 0.5607, 0.8846, 0.9101], ["Al", 0.8609, 0.4303, 0.7337], ["Al", 0.7623, 0.2489, 0.81], ["Al", 0.0024, 0.1568, 0.9409], ["O", 0.8142, 0.1593, 0.6438], ["O", 0.1596, 0.2228, 0.9168], ["Al", 0.5498, 0.3516, 0.8121], ["O", 0.2903, 0.7156, 0.9151], ["O", 0.5781, 0.2038, 0.8039], ["O", 0.8576, 0.1308, 0.9108], ["O", 0.2197, 0.6539, 0.688], ["O", 0.8291, 0.5725, 0.7467], ["O", 0.5947, 0.1684, 0.9157], ["O", 0.8086, 0.6743, 0.6441], ["Al", 0.2667, 0.5462, 0.7838], ["Al", 0.3937, 0.0884, 0.788], ["O", 0.2693, 0.9522, 0.8098], ["Al", 0.5241, 0.7514, 0.7249], ["Al", 0.8658, 0.1184, 0.8698], ["O", 0.7159, 0.1496, 0.6904], ["O", 0.0084, 0.4384, 0.7508], ["O", 0.4794, 0.3642, 0.9144], ["O", 0.3955, 0.7153, 0.8596]]}, "definitions": "The barrier for holes is the channel's valence edge less the insulator's, and that for electrons is the insulator's conduction edge less the channel's. By our own rule, the glass's valence edge passes over one filled level for every 20 anions, which in oxides usually puts it 0.2 to 0.7 eV under the highest, and with nitrogen can put it further. Its conduction edge passes over up to as many empty levels that are spread over fewer than ten atoms.", "run_times": ["r²SCAN and HSE06 on the channel's crystal (8 atoms): 8 s on 16 vCPUs (Intel Xeon).", "melt, quench and vibrations of the glass with PET-MAD, 6 runs (119 atoms): 934 to 1,156 s each on 4 vCPUs (Intel Xeon).", "r²SCAN relaxation of the glass in the DFT code, 6 runs (119 atoms): 106 to 622 s each on 16 vCPUs (AMD EPYC, Intel Xeon).", "levels of the glass in the DFT code, once with HSE06 and twice with dielectric-dependent PBE0, 6 runs (119 atoms): 239 to 442 s each on 16 vCPUs (AMD EPYC, Intel Xeon).", "melt and quench of the insulator on the channel with PET-MAD, 10 runs (288 atoms): 848 to 2,480 s each on 16 vCPUs (AMD EPYC, Intel Xeon).", "r²SCAN relaxation of the stack in the DFT code, 10 runs (384 atoms): 169 to 578 s each on 16 vCPUs (Intel Xeon)."]}